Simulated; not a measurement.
{"formula": "Ta2NiGa3", "space_group": "P6_3/mmc", "property": "plasma frequency and Fermi velocity", "method": {"name": "r²SCAN", "program": "The DFT code and BoltzTraP2 26.3.1", "known_error": "In our tests on 28 metals, its plasma frequencies missed the measured ones by 13% in the median and were mostly too high, most of all in the magnets Fe and FeSn, at 1.7 and 2.6 times the measured."}, "notes": ["BoltzTraP2 interpolated the bands from 4131 irreducible k-points. The sums over the Fermi surface are at 300 K, without spin–orbit coupling. The plasma frequency is Drude's, unscreened. All electrons are taken to have one mean free path λ, which isn't calculated. Correlations that make electrons heavier are left out."], "values": {"plasma_frequency_eV": 3.13, "rms_fermi_velocity_1e5_m_per_s": 4.03, "resistivity_times_mean_free_path_1e-16_ohm_m2": 21.4, "lowest_plasma_frequency_eV": 2.47, "highest_plasma_frequency_eV": 4.14, "resistivity_times_mean_free_path_along_best_axis_1e-16_ohm_m2": 12.3, "resistivity_times_mean_free_path_along_worst_axis_1e-16_ohm_m2": 33.8}, "structure": {"cell": {"a": 5.047, "c": 7.814}, "sites": [["Ta", "4f", "1/3", "2/3", 0.0672], ["Ni", "2a", 0, 0, 0], ["Ga", "6h", 0.8314, 0.6628, 0.25]], "relaxed_in": "r²SCAN", "starting_structure": "a calculated one from the Alexandria database"}, "ground_state": {"method": "r²SCAN", "program": "dft", "energy_above_hull_meV_per_atom": 0, "magnetic_order": "none"}, "notes_on_the_results": {"notes": ["The plasma frequency is 2.47 eV in the ab plane and 4.14 along c, with a root mean square of 3.13. On their own k-mesh, these sums have 0.33 states per eV and atom at the Fermi level.", "The resistivity times λ is 33.8 × 10⁻¹⁶ Ω m² in the ab plane and 12.3 along c, with a harmonic mean of 21.4."]}, "run_times": {"this_property": ["r²SCAN single point with band energies (12 atoms, 320 k-points, bands at 48 k-points): 16 s on 4 vCPUs (AMD EPYC).", "r²SCAN single point with band energies, 13 runs (12 atoms, 320 k-points): from 6 s (bands at 259 k-points) to 34 s (bands at 1,377 k-points) on 16 vCPUs, summing to 4.9 min.", "BoltzTraP2, band interpolation and Boltzmann transport, 5 runs (12 atoms, 5 bands): from 3 s (259 irreducible k-points) to 20 s (1,651 irreducible k-points) on 4 vCPUs (Intel Xeon), summing to 36 s.", "BoltzTraP2, band interpolation and Boltzmann transport (12 atoms, 5 bands, 4,131 irreducible k-points): 2.2 min on 32 vCPUs (AMD EPYC).", "Together these used 2.6 vCPU-hours."]}}